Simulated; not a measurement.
{"formula": "SrB2S4", "space_group": "I4/m", "property": "spin–orbit splittings at the band edges", "method": {"name": "r²SCAN with spin–orbit coupling", "program": "dft", "known_error": "In our tests on 11 semiconductors with no atom heavier than tellurium, r²SCAN's split-off energies were typically 5% under the measured ones (in Carrier and Wei, arXiv:cond-mat/0403409), while its gaps are usually too narrow, and its spin splittings have had only one test against measurement (Sakano et al., arXiv:1205.3005)."}, "notes": ["The bands, and so the gap, were made self-consistent with spin–orbit coupling, with no atom moved.", "The crystal has an inversion, which with time reversal keeps every level twofold, so no band's spins are split.", "Coordinates of k are in the reciprocal axes of the conventional cell.", "The remaining notes are on the crystal's structure and ground state.", "The gap in r²SCAN is typically 20 to 30% too narrow, by our tests."], "values": {"r²SCAN_gap_without_the_coupling_eV": 3.21, "r²SCAN_gap_with_the_coupling_eV": 3.21, "valence_top_at": "near k = (0.37, 0.54, 0)", "conduction_bottom_at": "zone-boundary point k = (0.5, 0.5, 0)", "valence_spin_splitting_meV": 0, "valence_spin_splitting_coefficient_α_eV_Å": 0, "conduction_spin_splitting_meV": 0, "conduction_spin_splitting_coefficient_α_eV_Å": 0}, "structure": {"cell": {"a": 7.329, "c": 5.105}, "sites": [["Sr", "2a", 0, 0, 0], ["B", "4d", 0, 0.5, 0.25], ["S", "8h", 0.158, 0.3805, 0]], "relaxed_in": "r²SCAN", "starting_structure": "a calculated one from the Alexandria database"}, "ground_state": {"method": "r²SCAN", "program": "dft", "energy_above_hull_meV_per_atom": 62, "magnetic_order": "none"}, "notes_on_the_results": {"notes": ["Without the coupling, neither edge is a threefold level that lies clear of the other bands, so no split-off energy is given.", "The remaining notes are on the crystal's structure and ground state.", "The crystal lies 62 meV per atom above another structure of this formula, a measured one (COD 4027828) in space group P2_1/c."]}, "run_times": {"this_property": ["r²SCAN+SOC single point with band energies (7 atoms, 96 k-points, with a search for the band edges over many further k-points): 6 s on 16 vCPUs (Intel Xeon)."]}}